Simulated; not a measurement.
{"formula": "SrAs", "space_group": "P-62m", "property": "electronic permittivity and Born charges", "method": {"name": "HSE06 perturbation theory, with the ions held, on the structure from r²SCAN+rVV10", "program": "dft", "known_error": "In our tests of HSE06 on 19 crystals without moments, the electronic permittivity was typically 2% from the measured one, and at worst 35% too low."}, "notes": ["The indices and the reflectance, at normal incidence, hold well below the gap and above the vibrations, and the polarisability is by Clausius and Mossotti's relation. A single permittivity is a mean over directions, and the single index and the reflectance follow from the mean electronic permittivity. The principal indices are listed lowest first, and the birefringence is their spread.", "Tensors have x along a and y in the plane of a and b, and a Born tensor is that of the atom at its site's listed position, with a row for each direction of the field. An element's sites are numbered in the structure's order.", "The structure's stability wasn't tested in HSE06."], "caution": "Some of these results are doubtful; see the notes after them.", "structure": {"cell": {"a": 8.268, "c": 6.188}, "sites": [["Sr", "3f", 0.3116, 0, 0], ["Sr", "3g", 0.646, 0, 0.5], ["As", "2e", 0, 0, 0.298], ["As", "4h", "1/3", "2/3", 0.2076]], "relaxed_in": "r²SCAN+rVV10", "starting_structure": "a calculated one from the Materials Project"}, "values": {"electronic_permittivity": 7.17, "refractive_index": 2.68, "principal_refractive_indices": [2.432, 2.432, 3.111], "birefringence": 0.679, "reflectance_below_the_gap": 0.208, "electronic_polarisability_Å3_per_formula_unit": 9.81, "electronic_permittivity_tensor": [[5.91, 0, 0], [0, 5.91, 0], [0, 0, 9.68]], "born_charges_e": [{"site": "Sr1", "mean": 1.91, "tensor": [[2.07, 0, 0], [0, 1.96, 0], [0, 0, 1.72]]}, {"site": "Sr2", "mean": 2.2, "tensor": [[2.04, 0, 0], [0, 2.12, 0], [0, 0, 2.42]]}, {"site": "As1", "mean": -2.05, "tensor": [[-2.05, 0, 0], [0, -2.05, 0], [0, 0, -2.04]]}, {"site": "As2", "mean": -2.06, "tensor": [[-2.05, 0.02, 0], [-0.02, -2.05, 0], [0, 0, -2.08]]}]}, "ground_state": {"method": "r²SCAN+rVV10", "program": "dft", "energy_above_hull_meV_per_atom": 0, "magnetic_order": "none"}, "notes_on_the_results": {"notes": ["The DFT code puts the error of ε∞ from its k-points at 0.19, or 2.7% of its mean, which is within the 5% that we allow.", "Where the gap without exact exchange is narrow or closed, as it is here, HSE06's electronic permittivity can be far off.", "The remaining notes are on the crystal's structure and ground state.", "In r²SCAN+rVV10, a gap as narrow as this crystal's is often half the real one, or less."]}, "run_times": {"this_property": ["HSE06 single point (12 atoms, 36 k-points): 33 s on 16 vCPUs (AMD EPYC).", "HSE06 DFPT permittivity and Born charges with their ground state (12 atoms, 36 k-points, 8×8×8 k-mesh for the field's response in a reduced basis, 2×2×2 k-mesh for the exact exchange in that response): 24 min on 32 vCPUs (AMD EPYC).", "Together these used 13 vCPU-hours."]}}